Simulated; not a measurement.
{"formula": "Gd3Ga5O12", "space_group": "Ia-3d", "property": "sound speeds, the Debye temperature, and rough estimates of the thermal conductivity", "method": {"name": "Christoffel's equation for sound, starting from the crystal as relaxed in r²SCAN", "program": "dft", "run_in": "r²SCAN", "by_quantity": ["Debye temperature, longitudinal speed of sound, transverse speed of sound: r²SCAN, from the elastic constants"], "in_general": "The elastic constants, from strained cells in the ground state's own method, give the speeds and the Debye temperature. Cahill's model gives the conductivity of a glass, and Slack's formula a rough one for the crystal, with no scattering calculated and the anharmonicity guessed from Poisson's ratio. In our test on 51 measured crystals, with r²SCAN's elastic constants, Slack's was typically off by a factor of 2.6, either way. The ground state's own program gives the stresses. Our own scripts fit the elastic constants to them, and apply the published formulas."}, "structure": {"cell": {"a": 12.376}, "sites": [["Gd", "24c", 0.125, 0, 0.25], ["Ga", "16a", 0, 0, 0], ["Ga", "24d", 0.375, 0, 0.25], ["O", "96h", 0.0287, 0.0539, 0.6493]], "relaxed_in": "r²SCAN", "starting_structure": "a measured one from the Crystallography Open Database"}, "values": {"longitudinal_sound_speed_of_a_polycrystal_in_km/s": 6.38, "shear_sound_speed_of_a_polycrystal_in_km/s": 3.49, "Debye_mean_of_the_sound_speeds_in_km/s": 3.89, "highest_sound_speed_in_any_direction_in_km/s": 6.42, "lowest_sound_speed_in_any_direction_in_km/s": 3.42, "acoustic_impedance_of_a_polycrystal_in_MRayl": 45.3, "Debye_temperature_from_the_elastic_constants_in_K": 508, "least_lattice_thermal_conductivity_at_300_K_by_Cahill's_model_in_W/(m_K)": 1.19, "lattice_thermal_conductivity_at_300_K_by_Slack's_formula_in_W/(m_K)": 3.0}, "notes_on_the_results": {"notes": ["Sound, from the elastic constants by the DFT code's r²SCAN: in a polycrystal 6.38 km/s lengthwise and 3.49 in shear, from a bulk modulus of 173 GPa, a shear modulus of 86.5 GPa and a density of 7.10 g/cm³. Its acoustic impedance is 45.3 MRayl.", "The three waves' speeds in km/s are 6.33, 3.54 and 3.54 along a. Over all directions they range from 3.42 to 6.42.", "Debye temperature: 508 K, from a mean speed of 3.89 km/s, which is over the single crystal's directions and weights the slowest waves most.", "Cahill's model gives 1.19 W/(m K) at 300 K for the conductivity that its lattice would have as a glass, which is roughly the least that it could have.", "Slack's formula gives 3 W/(m K) at 300 K, for 80 atoms in the primitive cell and a Grüneisen parameter of 1.69, which is only guessed from Poisson's ratio, 0.29. No scattering of phonons was calculated."]}, "run_times": {"this_calculation": ["r²SCAN relaxation in a fixed cell for the elastic constants, 5 runs (80 atoms, 3×3×3 k-mesh, spin-polarised): from 5.3 min (3 steps) to 34 min (6 steps) on 16 vCPUs, summing to 2.2 h."]}}